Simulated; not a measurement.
{"formula": "Mn2Ni3As", "space_group": "R-3m", "property": "magnetic moments under pressure", "method": {"name": "r²SCAN, from cells of slightly less and more volume with the shape and atoms relaxed, at 0 K", "program": "dft", "known_error": "In our tests of r²SCAN on three strongly magnetic metals, the net moment's fall with pressure was within 12% of the measured one in two of them, but three times too small in YFe₂, and in 29 crystals whose d ln m/d ln V was 1 or more, another meta-GGA found no magnetic order in half, and typically differed by a factor of two in the rest."}, "notes": ["r²SCAN can give V, Cr or Mn moments that are too large, or that the real metal lacks, and may then make it far too soft. In one test, on ten metals in which a third or more of the atoms were of those elements and had at least 1 μB, three bulk moduli were 24 to 43% below the measured ones, and the rest within 18%.", "The remaining notes are on the crystal's structure and ground state.", "r²SCAN can give a metal moments that are too large, or that the real one lacks, and can choose the wrong order.", "r²SCAN's large moments on Mn made several metals' volumes over 5% too large in our tests."], "caution": "The crystal's structure or ground state is in some doubt; see the notes after the results.", "structure": {"cell": {"a": 4.872, "c": 11.074}, "sites": [["Mn", "6c", 0, 0, 0.3762], ["Ni", "9d", 0.5, 0, 0.5], ["As", "3a", 0, 0, 0]], "relaxed_in": "r²SCAN", "starting_structure": "a calculated one from the Alexandria database"}, "values": {"log_moment_slope_with_log_volume": 0.27, "hydrostatic_bulk_modulus_GPa": 156}, "ground_state": {"method": "r²SCAN", "program": "dft", "energy_above_hull_meV_per_atom": 15, "magnetic_order": "ferromagnetic", "kind_of_order_is_decided_in_this_method": false}, "notes_on_the_results": {"notes": ["With 2% less and more volume (steps of 0.02 in ln V), and the shape and atoms relaxed, in the same magnetic order, the pressure changes by +3.27 and −2.97 GPa, which is a bulk modulus of 156 GPa. Each 1% of volume changes a by 0.39% and c by 0.21%.", "The integral of the spin density's size, which is 1.72 μB per atom, changes by −0.56% when squeezed and by +0.54% when stretched, so d ln m/d ln V is 0.27. The net moment changes by −0.043 and +0.042 μB per formula unit.", "The remaining notes are on the crystal's structure and ground state.", "The magnetic order is undecided, since the lowest states are too close to rank with confidence."]}, "run_times": {"this_property": ["r²SCAN relaxation in a fixed cell, 5 runs (6 atoms, 11×11×11 k-mesh, spin-polarised): from 8 s (1 step) to 21 s (3 steps) on 16 vCPUs, summing to 78 s."]}}